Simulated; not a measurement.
{"formula": "Na2CdGe2Se6", "space_group": "Cc", "property": "the gap and the moments in HISS, a hybrid with two range separations", "method": {"name": "a middle-range hybrid, starting from the crystal as relaxed in r²SCAN+rVV10", "program": "dft", "run_in": "HISS", "in_general": "HISS has exact exchange only at middle range (Lucero et al., 2012). Spin–orbit coupling and zero-point motion are left out. Allowing for those, in our tests it usually beat HSE06 in main-group semiconductors above 1.5 eV (tetrahedral ones mostly within 0.3), copper and silver halides, and wide-gap ionic crystals, though there it stays too narrow. Narrower gaps were too wide, and transition-metal oxides' by up to 3 eV. The DFT code gives the levels and the moments, and our own scripts find the band edges among them.", "caveats": ["The authors of HISS fitted its three parameters partly to the band gaps of a small set of solids, and this crystal may have been among them."]}, "notes": ["The DFT code calculated the crystal as relaxed in r²SCAN+rVV10, with no atom moved, in HISS, which has exact exchange only at middle range, on PBE: at most 36%, where two electrons are 0.8 Å apart, and none where they meet or are far apart."], "structure": {"cell": {"a": 7.542, "b": 13.22, "c": 12.11, "beta": 98.49}, "sites": [["Na", "4a", 0, 0.0042, 0], ["Na", "4a", 0.1095, 0.3009, 0.633], ["Cd", "4a", 0.1692, 0.2515, 0.2906], ["Ge", "4a", 0.0483, 0.3599, 0.0106], ["Ge", "4a", 0.3589, 0.0228, 0.7623], ["Se", "4a", 0.0892, 0.0581, 0.2732], ["Se", "4a", 0.1279, 0.4333, 0.8438], ["Se", "4a", 0.3158, 0.3449, 0.1322], ["Se", "4a", 0.3433, 0.1884, 0.8182], ["Se", "4a", 0.3755, 0.2865, 0.4835], ["Se", "4a", 0.3898, 0.0034, 0.0697]], "relaxed_in": "r²SCAN+rVV10", "starting_structure": "a measured one from the Crystallography Open Database"}, "values": {"band_gap_by_HISS_in_eV": 2.83, "excess_of_the_least_direct_gap_over_the_band_gap_by_HISS_in_eV": 0}, "notes_on_the_results": {"notes": ["Band gap (HISS): 2.83 eV, direct, at Γ. r²SCAN+rVV10's own gap is 1.91 eV, and direct."]}, "run_times": {"this_calculation": ["HISS single point with band energies (22 atoms, 18 k-points, bands at 4 k-points): 3.4 min on 32 vCPUs (AMD EPYC)."]}}